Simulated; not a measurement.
{"formula": "Ba6Rh2Au", "space_group": "C2/m", "property": "electric field gradients and quadrupole couplings", "method": {"name": "r²SCAN", "program": "dft", "known_error": "These runs use's own PAW data, which differ from the ground state's."}, "notes": ["The gradients are for atoms at rest. Vzz is the tensor's principal value of largest size. A coupling is the size of eQVzz/h, for the isotope's tabulated quadrupole moment Q (Stone, IAEA, INDC(NDS)-0833, 2021). A site's number counts its element's sites in the structure's order.", "Spin–orbit coupling is left out, which can move the gradients at and beside Au. In our tests it moved some heavy elements' by next to nothing, and Bi's in Bi₂Se₃ by over half."], "caution": "Some of these results are doubtful; see the notes after them.", "structure": {"cell": {"a": 15.071, "b": 5.906, "c": 10.313, "beta": 119.4}, "sites": [["Ba", "4i", 0.023, 0, 0.7069], ["Ba", "4i", 0.2953, 0, 0.4103], ["Ba", "4i", 0.3475, 0, 0.9051], ["Rh", "4i", 0.1827, 0, 0.6169], ["Au", "2a", 0, 0, 0]], "relaxed_in": "r²SCAN", "starting_structure": "a calculated one from the Alexandria database"}, "values": {"sites": {"Ba1": {"Vzz_1e21_V_per_m2": 4.6, "asymmetry": 0.63, "isotope": "137Ba", "quadrupole_coupling_size_MHz": 26.2, "highest_NQR_line_MHz": 14.0}, "Ba2": {"Vzz_1e21_V_per_m2": 4.8, "asymmetry": 0.78, "isotope": "137Ba", "quadrupole_coupling_size_MHz": 27.4, "highest_NQR_line_MHz": 15.0}, "Ba3": {"Vzz_1e21_V_per_m2": -6.02, "asymmetry": 0.89, "isotope": "137Ba", "quadrupole_coupling_size_MHz": 34.4, "highest_NQR_line_MHz": 19.3}, "Rh": {"Vzz_1e21_V_per_m2": 2.27, "asymmetry": 0.13}, "Au": {"Vzz_1e21_V_per_m2": -19.8, "asymmetry": 0.49, "Vzz_axis": "at 82° to its shortest bond (to Ba)", "isotope": "197Au", "quadrupole_coupling_size_MHz": 262, "highest_NQR_line_MHz": 136}}}, "ground_state": {"method": "r²SCAN", "program": "dft", "energy_above_hull_meV_per_atom": 46, "magnetic_order": "none", "kind_of_order_is_decided_in_this_method": false}, "notes_on_the_results": {"notes": ["By Löwdin's projections in the DFT code, Au's d orbitals hold 9.74 electrons, and dxy + dx²−y² − (dxz + dyz)/2 − dz² is −0.03, with z along the axis of Vzz. These counts move charge from anions to cations, so they compare only between sites with like neighbours, and to about 0.03 electron. A positive imbalance makes Vzz more positive, but uneven p orbitals, which aren't counted, often outweigh it.", "The gradient at Au is less sure than the known error says. Those of linear gold(I) were 11 to 38% too small, and those of square-planar gold(III) up to 1.9 mm/s off, most of all where the measured one is near zero.", "At Ba1, Ba2, Ba3 and Rh, a coarser mesh of k-points may change the gradient by up to a quarter, or by 0.04 × 10²¹ V/m² where it is small.", "Where the asymmetry is near 1, Vzz's sign and axis say little.", "The remaining notes are on the crystal's structure and ground state.", "Another structure of this formula, one from Alexandria in space group P-31m, lies 33 meV per atom below the crystal."]}, "run_times": {"this_property": ["r²SCAN single point with electric field gradients (9 atoms, 1,080 k-points): 2.4 min on 16 vCPUs (Intel Xeon).", "r²SCAN single point with electric field gradients on a coarser k-mesh as a check (9 atoms, 480 k-points): 69 s on 4 vCPUs (Intel Xeon).", "r²SCAN single point (9 atoms, 240 k-points): 17 s on 16 vCPUs (AMD EPYC).", "Together these used 48 vCPU-minutes."]}}